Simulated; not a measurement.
{"material": "ZrMo₂ on SiGe(001)", "family": "metallic compounds on silicon and germanium", "design": {"semiconductor": "SiGe", "face": "(001)", "contact": "ZrMo2"}, "name": "ZrMo₂ on SiGe(001)", "semiconductor": "SiGe", "semiconductor_face": "(001)", "contact": "ZrMo2", "contact_structure": "relaxed from COD 1522745", "contact_space_group": "Fd-3m", "spin": "none, so any magnetic order is left out", "terminating_element": null, "segregated_element": null, "method": "Periodic cells of alternating semiconductor and contact, each with two interfaces and its own orientation of the contact, which takes the strain. The learned potential PET-MAD chose each cell's endings and arrangement. Our DFT code then relaxed all but the semiconductor's middle in r²SCAN (PAW, 480 eV). A barrier joins r²SCAN's Fermi level to the bulk's HSE06 band edges through the electrostatic potential in that middle, with spin–orbit coupling in the valence edge. It and the interface energy are means of the cell's two interfaces. The interface energy is against the bulk semiconductor and the strained contact, whose strain energy is the learned potential's, at the chemical potentials given, and against the pure element for any added atoms. A relaxation has settled once its forces are under 0.12 eV/Å and the next step promises under 0.03 eV, or once they are under 0.35 eV/Å and two steps have gained under 0.03 eV.", "check_against_measurements": {"summary": "This method failed its comparison with measurements on such contacts. Against published barriers of 12 compound contacts on Si and Ge, half of them sputtered nitrides and most with one reading, it was 0.30 eV off (root mean square). The difference between two contacts was 0.36 eV off, which is worse than the 0.26 eV of predicting none, and had the right sign in only 7 of 18 pairs that differ by 0.2 eV or more. Three of the nitrides, including the worst miss, had an amorphous layer at the interface, which the calculation lacks, but it fails without them too. SiGe and interface energies are unchecked. So these values are this method's, and aren't known to be a real contact's.", "properties": {}}, "notes": ["every interface is clean and at 0 K; the search lets the outer 3 to 4 Å of each crystal mix, which for a reactive metal can take up most or all of the contact, as that may be only 11 Å thick", "the search is short and can miss the lowest arrangement, and the barriers have no image lowering or band bending", "the k-mesh is shifted to leave out the zone's centre, so states at a band's very edge aren't sampled; a negative barrier means that the Fermi level lies in the band, and its size is rough", "VASP supplied the band edges' small steps from the k-mesh to the true extrema, and the spin–orbit shift", "SiGe is an ordered crystal, which stands for the alloy with equal parts"], "caution": "Some of these results are doubtful; see the notes after them.", "electron_barrier_eV": 0.51, "hole_barrier_eV": 0.52, "hse06_band_gap_eV": 1.03, "interface_energy_J_per_m2": -0.07, "values_are": "means over the cells", "cells_without_a_result": 0, "barrier_standard_error_eV": 0.09, "barrier_standard_error_is": "from the difference between a cell's two interfaces", "chemical_potentials_against_the_elements_eV": {"Si": 0.01, "Ge": 0.01, "Zr": -0.21, "Mo": -0.1}, "cells": [{"contact_face": "(311)", "contact_strains_percent": [3.3, -6.6], "area_angstrom2": 46.1, "formula": "Ge25Mo21Si25Zr15", "electron_barrier_eV": 0.49, "hole_barrier_eV": 0.55, "interface_energy_J_per_m2": -0.23, "rough_electron_barriers_at_the_semiconductors_upper_and_lower_faces_from_the_field_in_its_middle_eV": [0.73, 0.24], "depth_of_the_deepest_atom_whose_bonding_differs_from_the_bulks_angstrom": 4.4, "k_mesh": [6, 4, 1], "largest_force_eV_per_angstrom": 0.078, "relaxation_settled": true, "thickest_mixed_layer_angstrom": 2.3, "contact_atoms": 36, "contact_atoms_over_3.6_angstrom_from_the_semiconductors": 19, "structure_from_the_learned_potential": {"lattice_angstrom": [[3.921, 3.921, 0.0], [-7.841, 3.921, 0.0], [-4.64, -1.35, 36.293]], "species": ["Zr", "Mo", "Mo", "Mo", "Zr", "Mo", "Zr", "Si", "Ge", "Mo", "Zr", "Si", "Zr", "Ge", "Ge", "Ge", "Si", "Si", "Si", "Ge", "Ge", "Ge", "Si", "Si", "Si", "Ge", "Ge", "Ge", "Si", "Si", "Si", "Ge", "Ge", "Ge", "Si", "Si", "Si", "Ge", "Ge", "Ge", "Si", "Si", "Si", "Ge", "Ge", "Ge", "Si", "Si", "Si", "Ge", "Ge", "Ge", "Si", "Si", "Si", "Zr", "Ge", "Zr", "Ge", "Ge", "Si", "Si", "Mo", "Zr", "Mo", "Mo", "Zr", "Mo", "Zr", "Mo", "Mo", "Mo", "Zr", "Mo", "Zr", "Mo", "Mo", "Mo", "Zr", "Mo", "Zr", "Mo", "Mo", "Mo", "Zr", "Mo"], "cartesian_positions_angstrom": [[0.809, 0.895, -15.309], [1.695, 3.91, -15.166], [-4.241, 3.958, -14.967], [-2.306, 5.928, -14.951], [-1.405, 3.129, -14.855], [-4.512, 6.198, -13.566], [0.072, 5.469, -13.237], [0.845, 2.67, -13.157], [-1.012, 0.962, -13.112], [-3.091, 4.288, -12.499], [-6.189, 3.858, -12.222], [-0.858, 3.729, -11.502], [1.875, 3.789, -10.859], [-3.917, 5.795, -10.667], [-3.871, 2.296, -10.562], [-0.005, 1.717, -10.308], [-1.964, 5.945, -9.2], [-5.801, 5.794, -8.976], [-2.024, 1.962, -8.964], [-1.942, 4.0, -7.697], [-5.867, 3.84, -7.613], [1.942, 3.9, -7.592], [-3.891, 3.924, -6.257], [0.012, 0.004, -6.242], [-0.031, 3.916, -6.244], [-3.921, 5.881, -4.852], [0.0, 1.96, -4.852], [-3.921, 1.96, -4.852], [-1.96, 1.96, -3.465], [-1.96, 5.881, -3.465], [1.96, 1.96, -3.465], [-1.96, 3.921, -2.079], [-5.881, 3.921, -2.079], [1.96, 3.921, -2.079], [0.0, 0.0, -0.693], [0.0, 3.921, -0.693], [-3.921, 3.921, -0.693], [0.0, 1.96, 0.693], [-3.921, 1.96, 0.693], [-3.921, 5.881, 0.693], [-1.96, 5.881, 2.079], [1.96, 1.96, 2.079], [-1.96, 1.96, 2.079], [-5.881, 3.921, 3.465], [1.96, 3.921, 3.465], [-1.96, 3.921, 3.465], [0.0, 3.921, 4.852], [-3.921, 3.921, 4.852], [0.0, 0.0, 4.852], [-3.896, 1.981, 6.279], [-3.929, 5.871, 6.212], [-0.109, 1.947, 6.262], [-5.924, 5.179, 7.418], [-2.021, 1.655, 7.814], [-1.928, 6.726, 7.482], [0.857, 3.12, 9.18], [-1.851, 3.833, 8.907], [-3.915, 5.576, 9.224], [-5.423, 2.927, 9.886], [-0.327, 0.433, 9.7], [-2.576, 1.968, 10.529], [2.084, 1.35, 11.181], [-0.207, 1.833, 11.935], [-1.073, 4.526, 11.559], [1.797, 3.731, 11.813], [-4.026, 3.715, 11.855], [0.699, -1.037, 12.206], [-2.504, 2.114, 13.134], [2.158, 1.413, 13.953], [-0.901, 0.52, 14.24], [-2.842, 4.459, 14.231], [-4.809, 2.485, 14.216], [-0.005, 3.558, 14.536], [0.728, -1.074, 15.398], [-2.474, 2.109, 16.296], [0.372, 1.231, 16.585], [2.334, 3.196, 16.574], [-1.592, 5.146, 16.583], [-4.628, 4.272, 16.86], [0.04, 3.518, 17.756], [0.733, -1.09, 18.596], [-4.257, 1.917, 18.876], [-2.285, 3.886, 18.879], [1.647, 1.945, 18.938], [-1.377, 1.028, 19.271], [-4.635, 4.263, 20.035]]}, "structure_relaxed_in_r2scan": {"lattice_angstrom": [[3.921, 3.921, 0.0], [-7.841, 3.921, 0.0], [-4.593, -1.302, 36.286]], "species": ["Zr", "Mo", "Mo", "Mo", "Zr", "Mo", "Zr", "Si", "Ge", "Mo", "Zr", "Si", "Zr", "Ge", "Ge", "Ge", "Si", "Si", "Si", "Ge", "Ge", "Ge", "Si", "Si", "Si", "Ge", "Ge", "Ge", "Si", "Si", "Si", "Ge", "Ge", "Ge", "Si", "Si", "Si", "Ge", "Ge", "Ge", "Si", "Si", "Si", "Ge", "Ge", "Ge", "Si", "Si", "Si", "Ge", "Ge", "Ge", "Si", "Si", "Si", "Zr", "Ge", "Zr", "Ge", "Ge", "Si", "Si", "Mo", "Zr", "Mo", "Mo", "Zr", "Mo", "Zr", "Mo", "Mo", "Mo", "Zr", "Mo", "Zr", "Mo", "Mo", "Mo", "Zr", "Mo", "Zr", "Mo", "Mo", "Mo", "Zr", "Mo"], "cartesian_positions_angstrom": [[0.77, 0.874, -15.293], [1.651, 3.857, -15.134], [-4.292, 3.929, -14.945], [-2.348, 5.899, -14.943], [-1.463, 3.07, -14.864], [-4.572, 6.204, -13.562], [0.044, 5.433, -13.239], [0.796, 2.631, -13.1], [-1.054, 0.942, -13.059], [-3.062, 4.305, -12.52], [-6.181, 3.846, -12.249], [-0.899, 3.769, -11.411], [1.824, 3.787, -10.802], [-3.912, 5.801, -10.651], [-3.891, 2.296, -10.573], [0.014, 1.655, -10.288], [-1.966, 5.957, -9.172], [-5.784, 5.791, -8.935], [-2.046, 1.982, -8.961], [-1.936, 4.008, -7.688], [-5.857, 3.837, -7.59], [1.948, 3.906, -7.59], [-3.88, 3.924, -6.246], [0.012, 0.007, -6.236], [-0.018, 3.915, -6.238], [-3.921, 5.881, -4.852], [0.0, 1.96, -4.852], [-3.921, 1.96, -4.852], [-1.96, 1.96, -3.465], [-1.96, 5.881, -3.465], [1.96, 1.96, -3.465], [-1.96, 3.921, -2.079], [-5.881, 3.921, -2.079], [1.96, 3.921, -2.079], [0.0, 0.0, -0.693], [0.0, 3.921, -0.693], [-3.921, 3.921, -0.693], [0.0, 1.96, 0.693], [-3.921, 1.96, 0.693], [-3.921, 5.881, 0.693], [-1.96, 5.881, 2.079], [1.96, 1.96, 2.079], [-1.96, 1.96, 2.079], [-5.881, 3.921, 3.465], [1.96, 3.921, 3.465], [-1.96, 3.921, 3.465], [0.0, 3.921, 4.852], [-3.921, 3.921, 4.852], [0.0, 0.0, 4.852], [-3.894, 1.982, 6.284], [-3.934, 5.873, 6.2], [-0.125, 1.942, 6.262], [-5.919, 5.177, 7.403], [-2.027, 1.605, 7.811], [-1.924, 6.714, 7.475], [0.911, 3.13, 9.183], [-1.778, 3.828, 8.849], [-3.854, 5.554, 9.164], [-5.398, 2.918, 9.88], [-0.266, 0.388, 9.739], [-2.534, 2.049, 10.511], [2.138, 1.384, 11.166], [-0.172, 1.854, 11.895], [-1.069, 4.55, 11.556], [1.81, 3.777, 11.811], [-4.055, 3.702, 11.893], [0.701, -1.046, 12.187], [-2.485, 2.12, 13.135], [2.166, 1.419, 13.94], [-0.883, 0.529, 14.232], [-2.833, 4.46, 14.211], [-4.819, 2.482, 14.223], [0.008, 3.558, 14.527], [0.726, -1.067, 15.384], [-2.468, 2.114, 16.288], [0.376, 1.241, 16.587], [2.334, 3.204, 16.572], [-1.581, 5.148, 16.56], [-4.632, 4.28, 16.862], [0.034, 3.53, 17.757], [0.733, -1.085, 18.613], [-4.259, 1.926, 18.876], [-2.283, 3.898, 18.881], [1.64, 1.946, 18.932], [-1.383, 1.048, 19.285], [-4.626, 4.249, 20.05]]}}, {"contact_face": "(100)", "contact_strains_percent": [3.3, 3.3], "area_angstrom2": 61.5, "formula": "Ge33Mo23Si32Zr17", "electron_barrier_eV": 0.43, "hole_barrier_eV": 0.6, "interface_energy_J_per_m2": -0.04, "rough_electron_barriers_at_the_semiconductors_upper_and_lower_faces_from_the_field_in_its_middle_eV": [0.5, 0.37], "depth_of_the_deepest_atom_whose_bonding_differs_from_the_bulks_angstrom": 5.5, "k_mesh": [4, 4, 1], "largest_force_eV_per_angstrom": 0.068, "relaxation_settled": true, "thickest_mixed_layer_angstrom": 3.9, "contact_atoms": 40, "contact_atoms_over_3.6_angstrom_from_the_semiconductors": 19, "structure_from_the_learned_potential": {"lattice_angstrom": [[7.841, 0.0, 0.0], [0.0, 7.841, 0.0], [-1.358, -2.901, 33.939]], "species": ["Mo", "Mo", "Mo", "Mo", "Zr", "Zr", "Ge", "Mo", "Mo", "Mo", "Zr", "Zr", "Si", "Si", "Ge", "Ge", "Si", "Si", "Zr", "Ge", "Ge", "Ge", "Ge", "Si", "Si", "Si", "Si", "Ge", "Ge", "Ge", "Ge", "Si", "Si", "Si", "Si", "Ge", "Ge", "Ge", "Ge", "Si", "Si", "Si", "Si", "Ge", "Ge", "Ge", "Ge", "Si", "Si", "Si", "Si", "Ge", "Ge", "Ge", "Ge", "Si", "Si", "Si", "Si", "Ge", "Ge", "Ge", "Ge", "Si", "Si", "Si", "Si", "Ge", "Ge", "Ge", "Ge", "Zr", "Zr", "Si", "Si", "Ge", "Ge", "Si", "Si", "Zr", "Zr", "Mo", "Mo", "Mo", "Mo", "Zr", "Zr", "Mo", "Mo", "Mo", "Mo", "Zr", "Zr", "Mo", "Mo", "Mo", "Mo", "Zr", "Zr", "Mo", "Mo", "Mo", "Mo", "Zr", "Zr"], "cartesian_positions_angstrom": [[3.387, 6.82, -13.32], [1.353, 4.786, -13.321], [5.371, 0.901, -13.276], [7.278, 2.824, -13.256], [2.433, 1.883, -12.424], [6.304, 5.806, -12.438], [3.386, 4.741, -11.758], [5.292, 2.945, -11.562], [1.48, 6.681, -11.431], [7.357, 0.887, -11.321], [4.361, 7.646, -10.502], [0.464, 3.842, -10.51], [1.636, 0.905, -9.928], [5.345, 4.906, -9.901], [7.219, 6.554, -9.845], [3.5, 2.536, -9.729], [5.984, 1.933, -9.407], [2.449, 5.92, -9.221], [0.195, 1.969, -7.854], [2.21, 3.848, -7.944], [5.892, 7.717, -7.869], [5.854, 3.934, -7.708], [2.079, 7.692, -7.607], [3.937, 3.917, -6.262], [4.032, 0.004, -6.242], [0.023, 4.014, -6.293], [-0.024, -0.076, -6.278], [3.921, 5.881, -4.852], [3.921, 1.96, -4.852], [0.0, 5.881, -4.852], [0.0, 1.96, -4.852], [5.881, 1.96, -3.465], [5.881, 5.881, -3.465], [1.96, 1.96, -3.465], [1.96, 5.881, -3.465], [5.881, 3.921, -2.079], [5.881, 0.0, -2.079], [1.96, 3.921, -2.079], [1.96, 0.0, -2.079], [0.0, 0.0, -0.693], [0.0, 3.921, -0.693], [3.921, 0.0, -0.693], [3.921, 3.921, -0.693], [0.0, 1.96, 0.693], [0.0, 5.881, 0.693], [3.921, 1.96, 0.693], [3.921, 5.881, 0.693], [1.96, 5.881, 2.079], [1.96, 1.96, 2.079], [5.881, 5.881, 2.079], [5.881, 1.96, 2.079], [1.96, 0.0, 3.465], [1.96, 3.921, 3.465], [5.881, 0.0, 3.465], [5.881, 3.921, 3.465], [3.921, 3.921, 4.852], [3.921, 0.0, 4.852], [7.841, 3.921, 4.852], [7.841, 0.0, 4.852], [3.872, 5.874, 6.272], [3.928, 1.964, 6.202], [7.849, 5.884, 6.202], [7.792, 1.954, 6.272], [1.999, 1.848, 7.582], [5.92, 5.768, 7.582], [5.783, 2.02, 7.711], [1.863, 5.941, 7.711], [2.066, 3.802, 8.945], [5.988, 7.722, 8.943], [5.966, 3.973, 9.247], [2.045, 0.053, 9.247], [7.783, 1.828, 9.733], [3.862, 5.748, 9.732], [1.384, 3.225, 11.31], [5.306, 7.146, 11.308], [5.721, 1.97, 11.611], [1.8, 5.89, 11.611], [0.022, 7.672, 11.674], [3.941, 3.751, 11.673], [6.882, 4.849, 12.172], [2.961, 0.928, 12.174], [0.065, 1.943, 13.143], [3.987, 5.862, 13.141], [2.087, 3.969, 13.453], [6.007, 0.047, 13.452], [1.032, 6.851, 14.203], [4.953, 2.931, 14.203], [3.956, -0.033, 15.076], [0.034, 3.888, 15.08], [2.014, 1.91, 15.097], [5.936, 5.83, 15.092], [6.921, 0.969, 16.045], [3.001, 4.892, 16.044], [5.937, 3.906, 16.919], [2.01, -0.029, 16.901], [0.041, 5.848, 16.95], [3.973, 1.938, 16.93], [1.016, 2.92, 17.868], [4.956, 6.824, 17.868], [3.978, 3.916, 18.804], [0.017, -0.051, 18.81], [2.011, 5.875, 18.784], [5.896, 1.915, 18.784], [2.986, 0.951, 19.652], [6.917, 4.862, 19.757]]}, "structure_relaxed_in_r2scan": {"lattice_angstrom": [[7.841, 0.0, 0.0], [0.0, 7.841, 0.0], [-1.387, -2.906, 33.866]], "species": ["Mo", "Mo", "Mo", "Mo", "Zr", "Zr", "Ge", "Mo", "Mo", "Mo", "Zr", "Zr", "Si", "Si", "Ge", "Ge", "Si", "Si", "Zr", "Ge", "Ge", "Ge", "Ge", "Si", "Si", "Si", "Si", "Ge", "Ge", "Ge", "Ge", "Si", "Si", "Si", "Si", "Ge", "Ge", "Ge", "Ge", "Si", "Si", "Si", "Si", "Ge", "Ge", "Ge", "Ge", "Si", "Si", "Si", "Si", "Ge", "Ge", "Ge", "Ge", "Si", "Si", "Si", "Si", "Ge", "Ge", "Ge", "Ge", "Si", "Si", "Si", "Si", "Ge", "Ge", "Ge", "Ge", "Zr", "Zr", "Si", "Si", "Ge", "Ge", "Si", "Si", "Zr", "Zr", "Mo", "Mo", "Mo", "Mo", "Zr", "Zr", "Mo", "Mo", "Mo", "Mo", "Zr", "Zr", "Mo", "Mo", "Mo", "Mo", "Zr", "Zr", "Mo", "Mo", "Mo", "Mo", "Zr", "Zr"], "cartesian_positions_angstrom": [[3.424, 6.817, -13.333], [1.386, 4.788, -13.346], [5.399, 0.871, -13.301], [7.309, 2.82, -13.29], [2.447, 1.912, -12.482], [6.322, 5.79, -12.43], [3.449, 4.716, -11.794], [5.381, 2.948, -11.565], [1.554, 6.719, -11.485], [7.368, 0.913, -11.333], [4.393, 7.674, -10.535], [0.573, 3.826, -10.542], [1.635, 0.962, -9.987], [5.424, 4.903, -9.87], [7.287, 6.563, -9.86], [3.482, 2.577, -9.819], [6.01, 2.031, -9.372], [2.477, 5.96, -9.232], [0.229, 1.952, -7.877], [2.224, 3.866, -8.011], [5.826, 7.775, -7.926], [5.858, 3.924, -7.677], [2.099, 7.732, -7.632], [3.922, 3.918, -6.276], [4.02, -0.005, -6.231], [-0.006, 3.986, -6.248], [-0.062, -0.06, -6.267], [3.921, 5.881, -4.852], [3.921, 1.96, -4.852], [0.0, 5.881, -4.852], [0.0, 1.96, -4.852], [5.881, 1.96, -3.465], [5.881, 5.881, -3.465], [1.96, 1.96, -3.465], [1.96, 5.881, -3.465], [5.881, 3.921, -2.079], [5.881, 0.0, -2.079], [1.96, 3.921, -2.079], [1.96, 0.0, -2.079], [0.0, 0.0, -0.693], [0.0, 3.921, -0.693], [3.921, 0.0, -0.693], [3.921, 3.921, -0.693], [0.0, 1.96, 0.693], [0.0, 5.881, 0.693], [3.921, 1.96, 0.693], [3.921, 5.881, 0.693], [1.96, 5.881, 2.079], [1.96, 1.96, 2.079], [5.881, 5.881, 2.079], [5.881, 1.96, 2.079], [1.96, 0.0, 3.465], [1.96, 3.921, 3.465], [5.881, 0.0, 3.465], [5.881, 3.921, 3.465], [3.921, 3.921, 4.852], [3.921, 0.0, 4.852], [7.841, 3.921, 4.852], [7.841, 0.0, 4.852], [3.858, 5.874, 6.297], [3.922, 1.971, 6.206], [7.841, 5.892, 6.205], [7.779, 1.954, 6.296], [2.004, 1.869, 7.597], [5.925, 5.79, 7.597], [5.757, 2.028, 7.73], [1.835, 5.949, 7.731], [2.019, 3.817, 8.942], [5.942, 7.737, 8.944], [6.03, 4.009, 9.285], [2.112, 0.089, 9.287], [7.766, 1.789, 9.761], [3.846, 5.71, 9.758], [1.461, 3.177, 11.238], [5.379, 7.094, 11.239], [5.693, 1.967, 11.61], [1.783, 5.884, 11.618], [0.056, 7.623, 11.645], [3.969, 3.707, 11.642], [6.87, 4.791, 12.105], [2.944, 0.874, 12.11], [0.091, 1.926, 13.082], [4.019, 5.847, 13.09], [2.08, 3.92, 13.415], [6.005, 0.006, 13.409], [1.046, 6.84, 14.184], [4.964, 2.919, 14.178], [3.945, -0.041, 15.037], [0.02, 3.87, 15.044], [2.008, 1.884, 15.047], [5.924, 5.804, 15.044], [6.919, 0.942, 15.986], [2.998, 4.864, 15.987], [5.927, 3.868, 16.874], [2.011, -0.055, 16.867], [0.038, 5.828, 16.886], [3.976, 1.914, 16.881], [1.021, 2.892, 17.814], [4.952, 6.794, 17.808], [3.976, 3.862, 18.731], [0.031, -0.066, 18.722], [2.006, 5.845, 18.711], [5.908, 1.896, 18.718], [3.003, 0.913, 19.56], [6.918, 4.847, 19.676]]}}, {"contact_face": "(111)", "contact_strains_percent": [3.3, -0.6], "area_angstrom2": 76.9, "formula": "Ge42Mo39Si40Zr27", "electron_barrier_eV": 0.62, "hole_barrier_eV": 0.41, "interface_energy_J_per_m2": 0.05, "rough_electron_barriers_at_the_semiconductors_upper_and_lower_faces_from_the_field_in_its_middle_eV": [0.71, 0.54], "depth_of_the_deepest_atom_whose_bonding_differs_from_the_bulks_angstrom": 4.4, "k_mesh": [6, 2, 1], "largest_force_eV_per_angstrom": 0.113, "relaxation_settled": true, "thickest_mixed_layer_angstrom": 1.0, "contact_atoms": 66, "contact_atoms_over_3.6_angstrom_from_the_semiconductors": 45, "structure_from_the_learned_potential": {"lattice_angstrom": [[3.921, 3.921, 0.0], [-11.762, 7.841, 0.0], [3.233, -0.651, 38.172]], "species": ["Mo", "Mo", "Mo", "Mo", "Mo", "Mo", "Mo", "Mo", "Mo", "Zr", "Zr", "Zr", "Mo", "Mo", "Mo", "Zr", "Zr", "Zr", "Si", "Si", "Ge", "Si", "Ge", "Si", "Ge", "Zr", "Zr", "Si", "Ge", "Ge", "Ge", "Ge", "Ge", "Si", "Si", "Si", "Si", "Si", "Ge", "Ge", "Ge", "Ge", "Ge", "Si", "Si", "Si", "Si", "Si", "Ge", "Ge", "Ge", "Ge", "Ge", "Si", "Si", "Si", "Si", "Si", "Ge", "Ge", "Ge", "Ge", "Ge", "Si", "Si", "Si", "Si", "Si", "Ge", "Ge", "Ge", "Ge", "Ge", "Si", "Si", "Si", "Si", "Si", "Ge", "Ge", "Ge", "Ge", "Ge", "Si", "Si", "Si", "Si", "Si", "Ge", "Ge", "Ge", "Ge", "Ge", "Si", "Zr", "Si", "Ge", "Ge", "Si", "Ge", "Si", "Si", "Ge", "Zr", "Zr", "Zr", "Mo", "Mo", "Mo", "Zr", "Zr", "Zr", "Mo", "Mo", "Mo", "Mo", "Mo", "Mo", "Mo", "Mo", "Mo", "Zr", "Zr", "Zr", "Mo", "Mo", "Mo", "Zr", "Zr", "Zr", "Mo", "Mo", "Mo", "Mo", "Mo", "Mo", "Mo", "Mo", "Mo", "Zr", "Zr", "Zr", "Mo", "Mo", "Mo", "Zr", "Zr", "Zr"], "cartesian_positions_angstrom": [[-6.684, 11.482, -14.063], [-7.981, 6.889, -14.117], [-6.016, 8.854, -14.112], [0.573, 2.37, -13.976], [-5.318, 6.233, -14.072], [2.522, 4.318, -13.959], [-2.674, 5.592, -14.026], [-0.71, 7.552, -14.004], [-0.035, 4.97, -13.936], [-8.639, 9.438, -12.439], [-3.377, 8.198, -12.545], [-1.943, 3.101, -12.361], [0.107, 0.799, -11.788], [-6.5, 7.276, -11.972], [-1.136, 6.124, -11.797], [-5.618, 10.294, -11.436], [-4.262, 5.199, -11.311], [1.189, 4.021, -10.968], [-10.079, 9.116, -9.972], [-4.919, 7.752, -10.181], [-8.074, 10.797, -9.938], [-0.781, 2.279, -9.994], [-7.038, 5.65, -10.028], [-2.515, 7.18, -10.007], [0.57, 6.749, -9.92], [-7.6, 8.157, -9.291], [-1.43, 4.817, -9.197], [-5.678, 10.136, -8.707], [1.888, 4.302, -7.822], [-1.888, 7.078, -7.55], [-9.885, 8.285, -7.507], [-5.629, 7.972, -7.546], [-2.02, 2.883, -7.441], [-0.126, 0.034, -6.27], [-3.737, 7.812, -6.212], [-7.8, 7.89, -6.271], [-0.02, 3.918, -6.309], [-3.912, 3.886, -6.288], [0.0, 1.96, -4.852], [-7.841, 5.881, -4.852], [-7.841, 9.802, -4.852], [0.0, 5.881, -4.852], [-3.921, 5.881, -4.852], [-5.881, 9.802, -3.465], [-1.96, 5.881, -3.465], [-5.881, 5.881, -3.465], [1.96, 1.96, -3.465], [-1.96, 1.96, -3.465], [-9.802, 7.841, -2.079], [-5.881, 3.921, -2.079], [-5.881, 7.841, -2.079], [1.96, 3.921, -2.079], [-1.96, 3.921, -2.079], [-3.921, 7.841, -0.693], [0.0, 3.921, -0.693], [-3.921, 3.921, -0.693], [-7.841, 7.841, -0.693], [0.0, 0.0, -0.693], [-7.841, 5.881, 0.693], [0.0, 5.881, 0.693], [-3.921, 5.881, 0.693], [-7.841, 9.802, 0.693], [0.0, 1.96, 0.693], [-1.96, 5.881, 2.079], [1.96, 1.96, 2.079], [-1.96, 1.96, 2.079], [-5.881, 5.881, 2.079], [-5.881, 9.802, 2.079], [-5.881, 3.921, 3.465], [1.96, 3.921, 3.465], [-1.96, 3.921, 3.465], [-5.881, 7.841, 3.465], [-9.802, 7.841, 3.465], [0.0, 3.921, 4.852], [-7.841, 7.841, 4.852], [0.0, 0.0, 4.852], [-3.921, 3.921, 4.852], [-3.921, 7.841, 4.852], [0.049, 5.884, 6.245], [-7.851, 9.748, 6.247], [0.05, 1.994, 6.242], [-3.958, 5.874, 6.213], [-7.894, 5.896, 6.294], [-1.971, 5.868, 7.528], [-5.897, 5.924, 7.645], [-9.776, 9.779, 7.7], [-1.886, 1.995, 7.663], [-5.962, 9.729, 7.723], [-5.895, 3.89, 8.874], [-10.432, 7.808, 8.941], [2.651, 3.917, 8.952], [-1.696, 4.004, 9.014], [-5.824, 7.768, 9.242], [-3.857, 3.801, 10.113], [0.598, 5.007, 10.696], [-3.673, 7.901, 10.644], [-7.252, 6.632, 11.094], [-7.944, 9.639, 11.289], [-10.074, 7.604, 11.333], [-4.771, 5.744, 11.395], [-0.781, 0.322, 11.504], [-1.225, 3.034, 11.579], [-1.813, 5.642, 11.624], [-5.419, 8.962, 12.574], [1.238, 2.291, 12.712], [-3.875, 3.61, 12.898], [-3.22, 6.86, 13.21], [-8.366, 7.917, 13.172], [-1.868, 1.442, 13.363], [-6.214, 5.836, 13.795], [-7.538, 11.044, 13.873], [-0.929, 4.517, 13.974], [-4.269, 7.793, 15.366], [-6.872, 8.425, 15.379], [-9.475, 9.068, 15.428], [-8.84, 6.457, 15.386], [1.636, 3.835, 15.492], [-0.315, 1.886, 15.495], [-1.65, 7.17, 15.472], [-3.61, 5.218, 15.486], [-2.936, 2.57, 15.555], [-7.513, 11.03, 17.089], [-6.237, 5.84, 17.066], [-0.981, 4.517, 17.144], [-5.349, 8.867, 17.557], [-4.058, 3.665, 17.643], [1.19, 2.33, 17.634], [-8.403, 8.0, 18.153], [-3.193, 6.718, 18.165], [-1.854, 1.463, 18.211], [-7.769, 5.397, 19.78], [-2.512, 4.078, 19.804], [2.722, 2.765, 19.804], [-6.445, 9.962, 19.791], [-5.145, 4.743, 19.781], [0.111, 3.419, 19.824], [-5.809, 7.361, 19.781], [-0.558, 6.038, 19.8], [0.756, 0.801, 19.813], [-8.414, 8.009, 21.423], [-3.182, 6.69, 21.386], [-1.836, 1.453, 21.439], [-6.246, 5.82, 21.949], [-0.98, 4.502, 21.989], [-7.534, 11.065, 22.023], [-5.392, 8.888, 22.488], [-4.044, 3.63, 22.459], [1.21, 2.344, 22.536]]}, "structure_relaxed_in_r2scan": {"lattice_angstrom": [[3.921, 3.921, 0.0], [-11.762, 7.841, 0.0], [3.326, -0.573, 38.057]], "species": ["Mo", "Mo", "Mo", "Mo", "Mo", "Mo", "Mo", "Mo", "Mo", "Zr", "Zr", "Zr", "Mo", "Mo", "Mo", "Zr", "Zr", "Zr", "Si", "Si", "Ge", "Si", "Ge", "Si", "Ge", "Zr", "Zr", "Si", "Ge", "Ge", "Ge", "Ge", "Ge", "Si", "Si", "Si", "Si", "Si", "Ge", "Ge", "Ge", "Ge", "Ge", "Si", "Si", "Si", "Si", "Si", "Ge", "Ge", "Ge", "Ge", "Ge", "Si", "Si", "Si", "Si", "Si", "Ge", "Ge", "Ge", "Ge", "Ge", "Si", "Si", "Si", "Si", "Si", "Ge", "Ge", "Ge", "Ge", "Ge", "Si", "Si", "Si", "Si", "Si", "Ge", "Ge", "Ge", "Ge", "Ge", "Si", "Si", "Si", "Si", "Si", "Ge", "Ge", "Ge", "Ge", "Ge", "Si", "Zr", "Si", "Ge", "Ge", "Si", "Ge", "Si", "Si", "Ge", "Zr", "Zr", "Zr", "Mo", "Mo", "Mo", "Zr", "Zr", "Zr", "Mo", "Mo", "Mo", "Mo", "Mo", "Mo", "Mo", "Mo", "Mo", "Zr", "Zr", "Zr", "Mo", "Mo", "Mo", "Zr", "Zr", "Zr", "Mo", "Mo", "Mo", "Mo", "Mo", "Mo", "Mo", "Mo", "Mo", "Zr", "Zr", "Zr", "Mo", "Mo", "Mo", "Zr", "Zr", "Zr"], "cartesian_positions_angstrom": [[-6.77, 11.484, -13.957], [-8.07, 6.883, -14.05], [-6.107, 8.844, -14.058], [0.486, 2.339, -13.881], [-5.414, 6.22, -14.037], [2.432, 4.306, -13.861], [-2.788, 5.581, -13.973], [-0.82, 7.547, -13.962], [-0.141, 4.941, -13.887], [-8.697, 9.432, -12.353], [-3.494, 8.194, -12.518], [-2.077, 3.072, -12.303], [0.049, 0.804, -11.658], [-6.59, 7.239, -11.895], [-1.27, 6.073, -11.802], [-5.67, 10.272, -11.425], [-4.367, 5.183, -11.306], [1.011, 3.958, -10.927], [-10.092, 9.134, -9.891], [-5.002, 7.703, -10.106], [-8.106, 10.76, -9.874], [-1.027, 2.251, -9.904], [-7.124, 5.589, -9.938], [-2.665, 7.129, -9.981], [0.354, 6.712, -9.904], [-7.652, 8.12, -9.247], [-1.678, 4.774, -9.119], [-5.763, 10.116, -8.69], [1.871, 4.199, -7.815], [-1.872, 7.077, -7.529], [-9.903, 8.258, -7.502], [-5.638, 7.97, -7.541], [-1.935, 2.768, -7.393], [-0.138, 0.025, -6.249], [-3.734, 7.818, -6.201], [-7.806, 7.888, -6.252], [-0.02, 3.898, -6.286], [-3.869, 3.926, -6.338], [0.0, 1.96, -4.852], [-7.841, 5.881, -4.852], [-7.841, 9.802, -4.852], [0.0, 5.881, -4.852], [-3.921, 5.881, -4.852], [-5.881, 9.802, -3.465], [-1.96, 5.881, -3.465], [-5.881, 5.881, -3.465], [1.96, 1.96, -3.465], [-1.96, 1.96, -3.465], [-9.802, 7.841, -2.079], [-5.881, 3.921, -2.079], [-5.881, 7.841, -2.079], [1.96, 3.921, -2.079], [-1.96, 3.921, -2.079], [-3.921, 7.841, -0.693], [0.0, 3.921, -0.693], [-3.921, 3.921, -0.693], [-7.841, 7.841, -0.693], [0.0, 0.0, -0.693], [-7.841, 5.881, 0.693], [0.0, 5.881, 0.693], [-3.921, 5.881, 0.693], [-7.841, 9.802, 0.693], [0.0, 1.96, 0.693], [-1.96, 5.881, 2.079], [1.96, 1.96, 2.079], [-1.96, 1.96, 2.079], [-5.881, 5.881, 2.079], [-5.881, 9.802, 2.079], [-5.881, 3.921, 3.465], [1.96, 3.921, 3.465], [-1.96, 3.921, 3.465], [-5.881, 7.841, 3.465], [-9.802, 7.841, 3.465], [0.0, 3.921, 4.852], [-7.841, 7.841, 4.852], [0.0, 0.0, 4.852], [-3.921, 3.921, 4.852], [-3.921, 7.841, 4.852], [0.032, 5.879, 6.242], [-7.844, 9.758, 6.244], [0.042, 2.0, 6.25], [-3.96, 5.863, 6.208], [-7.891, 5.894, 6.275], [-1.986, 5.841, 7.542], [-5.901, 5.917, 7.618], [-9.766, 9.816, 7.698], [-1.914, 1.984, 7.657], [-5.944, 9.731, 7.716], [-5.976, 3.888, 8.845], [-10.37, 7.829, 8.923], [2.734, 3.937, 8.949], [-1.813, 3.958, 9.071], [-5.874, 7.755, 9.221], [-3.991, 3.765, 10.132], [0.66, 5.076, 10.649], [-3.748, 7.87, 10.579], [-7.184, 6.594, 11.13], [-7.894, 9.646, 11.262], [-10.083, 7.614, 11.31], [-4.775, 5.714, 11.369], [-0.741, 0.3, 11.454], [-1.127, 3.093, 11.502], [-1.756, 5.692, 11.573], [-5.364, 9.006, 12.581], [1.28, 2.328, 12.77], [-3.853, 3.65, 12.923], [-3.187, 6.875, 13.189], [-8.343, 7.954, 13.143], [-1.802, 1.494, 13.301], [-6.166, 5.887, 13.806], [-7.497, 11.062, 13.862], [-0.887, 4.548, 13.915], [-4.234, 7.85, 15.348], [-6.837, 8.478, 15.376], [-9.44, 9.112, 15.417], [-8.803, 6.519, 15.378], [1.666, 3.88, 15.46], [-0.286, 1.922, 15.465], [-1.622, 7.197, 15.432], [-3.554, 5.236, 15.452], [-2.904, 2.597, 15.499], [-7.494, 11.075, 17.061], [-6.204, 5.887, 17.02], [-0.958, 4.553, 17.093], [-5.322, 8.919, 17.553], [-4.029, 3.707, 17.609], [1.215, 2.371, 17.628], [-8.38, 8.05, 18.124], [-3.164, 6.76, 18.102], [-1.832, 1.504, 18.164], [-7.759, 5.456, 19.741], [-2.5, 4.134, 19.748], [2.728, 2.815, 19.784], [-6.433, 10.018, 19.773], [-5.138, 4.804, 19.727], [0.12, 3.472, 19.785], [-5.797, 7.424, 19.751], [-0.542, 6.096, 19.744], [0.774, 0.851, 19.787], [-8.413, 8.072, 21.424], [-3.182, 6.763, 21.336], [-1.838, 1.516, 21.413], [-6.246, 5.897, 21.881], [-0.981, 4.568, 21.912], [-7.532, 11.126, 21.98], [-5.384, 8.953, 22.472], [-4.047, 3.707, 22.396], [1.209, 2.401, 22.52]]}}], "notes_on_the_results": {"notes": ["the chemical potentials given are in the middle of the range that the two crystals allow; the search could add or remove atoms at those, as if from a reservoir, and the interface energy includes what that gained; had the two crystals been their only source, with pure elements left over, the same cells would give about 0.1 J/m², or less if those elements reacted in turn", "in 2 of its 3 cells the two crystals have mixed, so the interface isn't abrupt: the barrier there is that of the mixed layer found, and not of the contact's own crystal and face, and the interface energy includes the heat of that reaction, as far as this thin cell and short search let it go"]}, "run_times": ["structure search with the learned potential PET-MAD, 3 runs (86 to 148 atoms): 364 to 560 s each on 16 vCPUs (AMD EPYC).", "r²SCAN relaxation in our DFT code, 3 runs (86 to 148 atoms): 123 to 714 s each on 16 vCPUs (AMD EPYC, Intel Xeon).", "r²SCAN single point in our DFT code (86 atoms): 223 s on 16 vCPUs (AMD EPYC).", "r²SCAN single point in our DFT code, 2 runs (105 to 148 atoms): 124 to 472 s each on 16 vCPUs (AMD EPYC, Intel Xeon)."]}